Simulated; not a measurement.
{"formula": "Zr8C3N4", "space_group": "C2/m", "property": "Bader charges", "method": {"name": "r²SCAN, with Bader's analysis of the density", "program": "our DFT code", "known_error": "In our tests on over 100 crystals, our DFT code's and VASP's mean charges of an element differed by 0.01 e in the median, and by about 0.3 e at most, in perchlorates, where our DFT code's match a calculation with all the electrons."}, "notes": ["Sites are numbered by element in the order of the structure's list, and are given only where an element's atoms differ by 0.05 e or more.", "A Bader charge is not an oxidation state: in a salt it's usually smaller, and in an alloy it also counts how the atoms share the space.", "Our own script averages the atoms' charges, and gives any maximum of the density on a bond between two like atoms of a non-metal or metalloid to those atoms.", "Electrons between the atoms, as in an electride, count as an atom's unless the density has a maximum there."], "structure": {"cell": {"a": 9.271, "b": 9.289, "c": 6.561, "beta": 134.9}, "sites": [["Zr", "4g", 0, 0.2486, 0], ["Zr", "4h", 0, 0.2567, 0.5], ["Zr", "4i", 0.2567, 0, 0.0146], ["Zr", "4i", 0.2563, 0, 0.5006], ["C", "2a", 0, 0, 0], ["C", "4f", 0.25, 0.25, 0.5], ["N", "2b", 0, 0.5, 0], ["N", "2d", 0, 0.5, 0.5], ["N", "4e", 0.25, 0.25, 0]], "relaxed_in": "r²SCAN", "starting_structure": "a calculated one from the Alexandria database"}, "values": {"mean_charges_e": {"Zr": 1.79, "C": -2.19, "N": -1.94}, "charges_of_unlike_sites_e": {"Zr1": 2.05, "Zr2": 1.71, "Zr3": 1.68, "Zr4": 1.73}, "mean_basin_volumes_Å3": {"Zr": 13.1, "C": 14.7, "N": 12.8}}, "ground_state": {"method": "r²SCAN", "program": "our DFT code", "energy_above_hull_meV_per_atom": 24, "magnetic_order": "none"}, "run_times": {"this_property": ["Our DFT code, r²SCAN single point with Bader charges (15 atoms, 432 k-points): 17 s on 16 vCPUs (AMD EPYC)."]}}